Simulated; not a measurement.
{"formula": "Gd2PbAt2", "space_group": "P-3m1", "property": "magnetic ground state among collinear orders", "method": {"name": "r²SCAN+rVV10", "program": "dft", "known_error": "On compounds whose moments are Gd's in our tests, it told rightly whether a magnet has a net moment or is an antiferromagnet in 74 of 88, and gave a net moment to 14 of the 68 antiferromagnets."}, "notes": ["The moments are spins alone, and a site's is that within a sphere whose radius is about 0.4 of its atom's shortest bond.", "The values with spin–orbit coupling rest on a further run, with no atom moved and the spins started along c. All the others leave it out.", "Nearly all the compounds of At from which the hull is built are copies of like elements' compounds, so a missing competing phase is likelier than usual.", "Spin–orbit coupling, left out unless a result names it, is strong in At. In our r²SCAN tests it raised four astatides' formation energies by 0.2 eV per At atom, lowered KAtF₄'s by as much, and narrowed the astatides' gaps by up to 0.9 eV.", "Without spin–orbit coupling, the gap in r²SCAN+rVV10 of a compound of Pb, Bi or Po can be far wider than the real one, as it is in PbTe and Bi₂Te₃.", "With spin–orbit coupling a gap in r²SCAN+rVV10 is usually too narrow, so it needn't be nearer the real one than the gap without."], "caution": "Some of these results are doubtful; see the notes after them.", "structure": {"cell": {"a": 4.461, "c": 10.98}, "sites": [["Gd", "2d", "1/3", "2/3", 0.1556], ["Pb", "1a", 0, 0, 0], ["At", "2d", "1/3", "2/3", 0.6583]], "relaxed_in": "r²SCAN+rVV10", "starting_structure": "a guess, made by putting other elements into another crystal's structure, with its cell estimated from like compounds, by learned potentials and a fit to DFT's volumes"}, "values": {"magnetic_order": "antiferromagnetic", "kind_of_order_is_decided_in_this_method": true, "net_moment_μB_per_formula_unit": 0.0, "site_moments_μB": {"Gd": [7.11, -7.11]}, "with_spin_orbit": {"sizes_of_spin_moments_μB": {"Gd": 7.08}}, "without_it_on_the_same_k_points": {"sizes_of_spin_moments_μB": {"Gd": 7.1}}, "list_of_orders": [{"order": "the ground state's order (spins opposed in all of the Gd–Gd pairs at 4.28 Å and all at 7.99 Å)", "energy_meV_per_magnetic_atom": -19.6}, {"order": "spins opposed in all of the Gd–Gd pairs at 4.28 Å and none at 7.99 Å", "energy_meV_per_magnetic_atom": -19.5}, {"order": "spins opposed in 1/3 of the Gd–Gd pairs at 4.28 Å and 1/3 at 7.99 Å", "energy_meV_per_magnetic_atom": -19.4}, {"order": "spins opposed in 1/3 of the Gd–Gd pairs at 4.28 Å and 2/3 at 7.99 Å", "energy_meV_per_magnetic_atom": -19.3}, {"order": "parallel spins", "energy_meV_per_magnetic_atom": 0}]}, "ground_state": {"method": "r²SCAN+rVV10", "program": "dft", "energy_above_hull_meV_per_atom": 0}, "notes_on_the_results": {"notes": ["By their coarse meshes of k-points, the list's energies can be several meV off.", "Spins are opposed in all of the Gd–Gd pairs at 4.28 Å and in none at 4.46 Å. The spins form alternating (001) layers, 3.4 to 7.6 Å apart.", "This is the lowest state found from eight collinear starts. The list's distances and energies, per Gd, are from rougher runs with fewer k-points, on the structure relaxed from parallel spins. With the two compared states relaxed and with the full k-points, this state lies 19.0 meV per Gd below parallel spins. The list leaves out further states, from −9.4 up."]}}